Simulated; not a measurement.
{"formula": "CrPd5P", "space_group": "P4/mmm", "property": "magnetic moments under pressure", "method": {"name": "r²SCAN, from cells of slightly less and more volume with the shape and atoms relaxed, at 0 K", "program": "dft", "known_error": "In our tests of r²SCAN on three strongly magnetic metals, the net moment's fall with pressure was within 12% of the measured one in two of them, but three times too small in YFe₂, and in 29 crystals whose d ln m/d ln V was 1 or more, another meta-GGA found no magnetic order in half, and typically differed by a factor of two in the rest."}, "notes": ["The remaining notes are on the crystal's structure and ground state.", "r²SCAN can give a metal moments that are too large, or that the real one lacks, and can choose the wrong order."], "structure": {"cell": {"a": 3.901, "c": 6.855}, "sites": [["Cr", "1a", 0, 0, 0], ["Pd", "1c", 0.5, 0.5, 0], ["Pd", "4i", 0, 0.5, 0.294], ["P", "1d", 0.5, 0.5, 0.5]], "relaxed_in": "r²SCAN", "starting_structure": "a calculated one from the Open Quantum Materials Database"}, "values": {"log_moment_slope_with_log_volume": 0.47, "hydrostatic_bulk_modulus_GPa": 170}, "ground_state": {"method": "r²SCAN", "program": "dft", "energy_above_hull_meV_per_atom": 0, "magnetic_order": "antiferromagnetic"}, "notes_on_the_results": {"notes": ["With 2% less and more volume (steps of 0.02 in ln V), and the shape and atoms relaxed, in the same magnetic order, the pressure changes by +3.59 and −3.23 GPa, which is a bulk modulus of 170 GPa. Each 1% of volume changes a by 0.32% and c by 0.37%.", "The integral of the spin density's size, which is 0.59 μB per atom, changes by −0.96% when squeezed and by +0.94% when stretched, so d ln m/d ln V is 0.47."]}, "run_times": {"this_property": ["r²SCAN relaxation in a fixed cell, 5 runs (14 atoms, 490 k-points, spin-polarised): from 18 s (1 step) to 34 s (3 steps) on 16 vCPUs (AMD EPYC), summing to 2.1 min."]}}